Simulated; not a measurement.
{"formula": "Ca2Pt3O8", "space_group": "R-3m", "property": "point defect", "of": {"defect": "F on O's site", "site": ["O", "18h", 0.149, 0.851, 0.2377]}, "method": {"name": "HSE06 supercell at one k-point, with the atoms held where r²SCAN left them after a search in PBEsol, and corrected for its size", "program": "VASP 6.6.1, with our DFT code for the band gap and the permittivities, and pydefect 0.10.1 for the correction", "known_error": "Twenty donors' levels were 0.13 eV from measured ones on average, but the eight deeper than 0.1 eV were 0.3 off and the worst 1.2."}, "notes": ["Charges from +1 to −1 were calculated, in a supercell of 78 atoms whose images lie 10.8 Å apart. There, at one mean-value k-point, away from Γ, VASP relaxed twelve defect structures with PBEsol, and then, with r²SCAN, the best at each charge that the defect held. A relaxation stops, often at its first step in the second functional, once it is predicted to gain under 4 meV more in the first or 8 meV in the second, and that gain is counted. One that runs out of steps may have up to 50 meV left. The size correction (after Kumagai and Oba) uses a static permittivity of 7.4 to 9.5 by axis. Of two sites it is on the one that is lowest at a charge of +1, by 1.05 eV in PBEsol. Its other charges were started only there, and on another site its levels may differ.", "Only the nearest neighbours are listed, so longer bonds may be left out.", "In such a compound of Pt, HSE06's gap may be too wide as well as too narrow, and the levels' depths err with it.", "The remaining notes are on the crystal's structure and ground state.", "In our tests on compounds of Rh, Ir, Pd, Pt or Au with oxygen or a halogen, the gap in r²SCAN was typically 30 to 50% narrower than HSE06's, which may itself be too wide."], "caution": "The crystal's structure or ground state is in some doubt; see the notes after the results.", "values": {"host_band_gap_eV": 2.91, "stable_charges": [1, 0, -1], "transition_levels": [{"charges": "+1/0", "above_valence_band_eV": 1.4, "below_conduction_band_eV": 1.51}, {"charges": "0/-1", "above_valence_band_eV": 2.16, "below_conduction_band_eV": 0.75}]}, "structure": {"cell": {"a": 6.223, "c": 15.366}, "sites": [["Ca", "6c", 0, 0, 0.3548], ["Pt", "9d", 0.5, 0, 0.5], ["O", "6c", 0, 0, 0.1045], ["O", "18h", 0.149, 0.851, 0.2377]], "relaxed_in": "r²SCAN", "starting_structure": "a measured one from the Crystallography Open Database"}, "ground_state": {"method": "r²SCAN", "program": "our DFT code", "energy_above_hull_meV_per_atom": 0, "magnetic_order": "none"}, "notes_on_the_results": {"notes": ["VASP then ran HSE06 on three of the defect's structures and on the perfect cell, with the atoms held. Those are the states that were stable in r²SCAN or might become so, and the hybrid hasn't tested any other charge. The valence-band top is the perfect cell's highest level, moved by r²SCAN's step from its k-point to the true top, and the gap of 2.9 eV is HSE06's by our DFT code. These values leave out spin–orbit coupling, which widens the ground state's gap by 0.06 eV.", "As the Fermi level rises through the gap, the defect's charge goes from +1 to 0, then −1. (+1/0) lies 1.40 eV above the valence-band top and 1.51 eV below the conduction-band bottom. (0/−1) lies 2.16 eV above the valence-band top and 0.75 eV below the conduction-band bottom.", "Counting from the valence-band top, the study from r²SCAN's energies, in the same gap, has (+1/0) at 1.45 eV; (0/−1) at 2.10 eV.", "At a charge of +1, it has 2 Pt at 2.13 Å and 2 Ca at 2.34 to 2.51 Å, where O had 2 Pt at 2.03 Å and 2 Ca at 2.29 to 2.41 Å. At a charge of 0, with one unpaired electron and 91% of the atoms' spin on one Pt and one O, it has 1 Pt at 2.06 Å and 2 Ca at 2.21 to 2.35 Å, where O had 2 Pt at 2.03 Å and 2 Ca at 2.29 to 2.41 Å (of which 1 Pt is now 2.59 Å away), and lies 0.5 Å off the site. At a charge of −1, it has 1 Pt at 2.05 Å and 2 Ca at 2.17 to 2.29 Å, where O had 2 Pt at 2.03 Å and 2 Ca at 2.29 to 2.41 Å (of which 1 Pt is now 2.87 Å away), and lies 0.9 Å off the site.", "The remaining notes are on the crystal's structure and ground state.", "Learned potentials relaxed some other structures of this formula and put them higher, and DFT didn't calculate them, so one may still be lower."]}, "run_times": {"this_property": ["Our DFT code, r²SCAN single point (13 atoms, 4×4×4 k-mesh): 6 s on 4 vCPUs (AMD EPYC).", "Our DFT code, HSE06 single point with band energies (13 atoms, 108 k-points, bands at 2 k-points): 61 s on 16 vCPUs (AMD EPYC).", "Our DFT code, r²SCAN single point with band energies (13 atoms, 5×5×5 k-mesh, bands at 4 k-points): 7 s on 4 vCPUs (AMD EPYC).", "Our DFT code, r²SCAN DFPT Γ-point phonons, permittivity and Born charges with their ground state (13 atoms, 108 k-points, further k-points of its own for the field's response): 32 s on 16 vCPUs (AMD EPYC).", "pydefect, finite-size charge corrections, 13 runs: 2 to 3 s each on 4 vCPUs (AMD EPYC), summing to 28 s.", "Its runs, timed or not, include those on the perfect crystal, and the semilocal search for the defect's structures."]}}